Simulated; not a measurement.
{"formula": "ReP2O7", "space_group": "P-1", "property": "band gap", "method": {"name": "HSE06, without phonons or spin–orbit coupling", "program": "dft", "known_error": "In our one test on a magnet of a 4d or 5d metal HSE06's gap was about 2 eV wider than the measured one, and in 44 magnetic insulators of 3d metals it missed by 0.7 eV on average."}, "notes": ["Whether the gap is direct is judged in the zone of the magnetic cell, which is twice as large as the crystal's primitive cell and folds its bands.", "Excitations within a partly filled d shell can absorb light far below this gap.", "Spin–orbit coupling, which is left out, may change this gap.", "The remaining notes are on the crystal's structure and ground state.", "The magnetic orders were compared without spin–orbit coupling, which is strong on Re, and can change which is lowest.", "r²SCAN can choose the wrong magnetic order, or give one to a crystal that really has none."], "caution": "The crystal's structure or ground state is in some doubt; see the notes after the results.", "structure": {"cell": {"a": 4.88, "b": 6.988, "c": 8.15, "alpha": 91.68, "beta": 93.13, "gamma": 106.51}, "sites": [["Re", "1a", 0, 0, 0], ["Re", "1h", 0.5, 0.5, 0.5], ["P", "2i", 0.023, 0.6392, 0.2622], ["P", "2i", 0.3769, 0.7484, 0.8123], ["O", "2i", 0.137, 0.3316, 0.5883], ["O", "2i", 0.1114, 0.8225, 0.1621], ["O", "2i", 0.1897, 0.5303, 0.8577], ["O", "2i", 0.1918, 0.8891, 0.8234], ["O", "2i", 0.2839, 0.5694, 0.3059], ["O", "2i", 0.3726, 0.2067, 0.0603], ["O", "2i", 0.4578, 0.7339, 0.6355]], "relaxed_in": "r²SCAN", "starting_structure": "a calculated one from the Open Quantum Materials Database"}, "values": {"band_gap_eV": 3.34, "gap_type": "indirect", "least_direct_gap_eV": 3.41, "band_gap_with_spin_orbit_eV": null}, "ground_state": {"method": "r²SCAN", "program": "dft", "energy_above_hull_meV_per_atom": 0, "band_gap_eV": 2.03, "band_gap_with_spin_orbit_eV": 1.81, "magnetic_order": "antiferromagnetic"}, "notes_on_the_results": {"notes": ["HSE06 with spin–orbit coupling isn't set up here for magnets. The change that the coupling makes in r²SCAN would leave a gap of 3.12 eV, but what it does to this partly filled shell there needn't hold in HSE06.", "The remaining notes are on the crystal's structure and ground state.", "The ground state's band edges weren't searched for again with spin–orbit coupling, so its gap with that may be too wide."]}, "run_times": {"this_property": ["HSE06 single point with band energies (40 atoms, 18 k-points, bands at 7 k-points, spin-polarised): 95 s on 32 vCPUs (Intel Xeon)."]}}